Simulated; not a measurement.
{"formula": "SrIBr2", "space_group": "C2/m", "property": "electric field gradients and quadrupole couplings", "method": {"name": "r²SCAN+rVV10", "program": "dft", "known_error": "In our tests on 74 crystals, 83 quadrupole couplings of various elements lay typically 10% from the measured ones, and within 25% four times in five, though small ones can be far off."}, "notes": ["The gradients are for atoms at rest. Vzz is the tensor's principal value of largest size. A coupling is the size of eQVzz/h, for the isotope's tabulated quadrupole moment Q (Stone, IAEA, INDC(NDS)-0833, 2021). A site's number counts its element's sites in the structure's order.", "Spin–orbit coupling is left out, which can move the gradients at and beside I. In our tests it moved some heavy elements' by next to nothing, and Bi's in Bi₂Se₃ by over half.", "The remaining notes are on the crystal's structure and ground state.", "The gap of a halide in r²SCAN+rVV10 is typically 25 to 35% too narrow, by our tests.", "With spin–orbit coupling a gap in r²SCAN+rVV10 is usually too narrow, so it needn't be nearer the real one than the gap without."], "structure": {"cell": {"a": 19.137, "b": 4.605, "c": 8.017, "beta": 110.35}, "sites": [["Sr", "4i", 0.2242, 0, 0.2211], ["I", "4i", 0.039, 0, 0.1778], ["Br", "4i", 0.1781, 0, 0.5606], ["Br", "4i", 0.3398, 0, 0.0367]], "relaxed_in": "r²SCAN+rVV10", "starting_structure": "a calculated one from the Alexandria database"}, "values": {"sites": {"Sr": {"Vzz_1e21_V_per_m2": 1.4, "asymmetry": 0.25, "isotope": "87Sr", "quadrupole_coupling_size_MHz": 10.3, "highest_NQR_line_MHz": 1.71}, "I": {"Vzz_1e21_V_per_m2": 133, "asymmetry": 0.11, "isotope": "127I", "quadrupole_coupling_size_MHz": 2209, "highest_NQR_line_MHz": 661}, "Br1": {"Vzz_1e21_V_per_m2": 7.8, "asymmetry": 0.49, "Vzz_axis": "towards a neighbouring I", "isotope": "79Br", "quadrupole_coupling_size_MHz": 58.2, "highest_NQR_line_MHz": 30.2}, "Br2": {"Vzz_1e21_V_per_m2": -3.36, "asymmetry": 0.04, "Vzz_axis": "at 66° to its shortest bond (to Sr)", "isotope": "79Br", "quadrupole_coupling_size_MHz": 25.1, "highest_NQR_line_MHz": 12.5}}}, "ground_state": {"method": "r²SCAN+rVV10", "program": "dft", "energy_above_hull_meV_per_atom": 71, "magnetic_order": "none"}, "notes_on_the_results": {"notes": ["By Löwdin's projections, Br1's p orbital along the axis of Vzz holds 1.77 electrons, and the two across it 1.84 each on average; Br2's p orbital along the axis of Vzz holds 1.84 electrons, and the two across it 1.81 each on average. These counts move charge from anions to cations, so they compare only between sites with like neighbours, and to about 0.03 electron. In our tests an imbalance of under 0.2 electron followed the gradient poorly.", "The remaining notes are on the crystal's structure and ground state.", "The crystal's relaxation began in space group P-1 with 8 atoms in the primitive cell, and ended within 0.03 Å of the higher symmetry of space group C2/m."]}, "run_times": {"this_property": ["r²SCAN+rVV10 single point with electric field gradients (8 atoms, 128 k-points): 14 s on 16 vCPUs (Intel Xeon).", "r²SCAN+rVV10 single point (8 atoms, 128 k-points): 12 s on 16 vCPUs (AMD EPYC).", "Together these used 6.9 vCPU-minutes."]}}